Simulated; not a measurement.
{"formula": "BiOI", "space_group": "P4/nmm", "property": "relaxed structure and ground state", "method": {"name": "PBE+D3", "program": "dft", "in_general": "The crystal is relaxed with density functional theory in a plane-wave PAW code, using PBE+D3, with spin. That is PBE, a GGA functional, with the D3(BJ) correction for dispersion forces. DFT starts from a learned potential's guess (PET-MAD or PET-OMat) where that lies near the starting structure, and from the starting structure too where the guess goes far. A few collinear magnetic orders are tried wherever a moment survives, and the relaxation keeps the starting symmetry unless such an order lowers it. All this is at 0 K, for perfectly ordered crystals, without zero-point energy, spin–orbit coupling or a Hubbard U.", "caveats": ["Spin–orbit coupling, which is left out, may narrow or close this gap. In our tests on 266 insulators with bismuth, pooled over methods from PBE and r²SCAN to hybrids and G₀W₀, it took 0.45 eV off the gap in the median, and up to 1.7."]}, "values": {"volume_Å3_per_atom": 24.38, "density_g_per_cm3": 7.99, "formation_energy_eV_per_atom": -1.023, "band_gap_eV": 1.6, "least_direct_gap_eV": 1.86, "magnetic_order": "none"}, "structure": {"origin_choice": 2, "cell": {"a": 4, "c": 9.142}, "sites": [["Bi", "2c", 0.25, 0.25, 0.1353], ["O", "2a", 0.75, 0.25, 0], ["I", "2c", 0.25, 0.25, 0.6643]], "relaxed_in": "PBE+D3", "starting_structure": "a measured one from the Crystallography Open Database", "before_relaxation": {"space_group": "P4/nmm", "origin_choice": 2, "cell": {"a": 3.994, "c": 9.155}, "sites": [["Bi", "2c", 0.25, 0.25, 0.1336], ["O", "2a", 0.75, 0.25, 0], ["I", "2c", 0.25, 0.25, 0.6659]]}}, "measured": ["Measured at 295 K: a = 3.994 Å and c = 9.155 Å (Kandanapitiye et al., Inorganic Chemistry, 2014; COD 4341500). The relaxed volume is 0.2% larger. In the measured cell, the relaxed fractional coordinates put every atom within 0.02 Å of its measured place."], "notes_on_the_results": {"notes": ["Relaxed BiOI: space group P4/nmm, 6 atoms in the primitive cell, 24.38 Å³ per atom, 7.99 g/cm³", "Neighbours: Bi has 4 O at 2.35 Å and 4 I at 3.37 Å [BiO₄I₄ square antiprism]. O has 4 Bi at 2.35 Å. I has 4 Bi at 3.37 Å. The shortest Bi–Bi distance is 3.76 Å.", "The strongest bonds, judged by their lengths, form layers, and the shortest contact between those is I–I at 4.13 Å.", "Formation energy: −1.023 eV per atom, from rhombohedral Bi (space group R-3m), O₂ molecules and solid I₂ (space group Cmce).", "Magnetism: no moments survive from a start with parallel spins.", "Band gap (PBE+D3): 1.60 eV, indirect, from a point near k = (0.42, 0, 0.5) to a point near k = (0, 0, 0.22). The least direct gap is 1.86 eV, at Z. Spin–orbit coupling, which is left out, may narrow or close this gap. In our tests on 266 insulators with bismuth, pooled over methods from PBE and r²SCAN to hybrids and G₀W₀, it took 0.45 eV off the gap in the median, and up to 1.7. Here k is in the reciprocal axes of the conventional cell."]}, "run_times": {"this_calculation": ["PBE+D3 single point (6 atoms, 64 k-points, spin-polarised): 5 s on 4 vCPUs (AMD EPYC).", "PBE+D3 relaxation, 2 runs (6 atoms): 6 s (64 k-points, 7 steps) and 12 s (256 k-points, 4 steps) on 4 vCPUs (AMD EPYC).", "PBE+D3 single point with band energies, 2 runs (6 atoms, 64 k-points): 5 s (bands at 31 k-points) and 7 s (bands at 63 k-points) on 4 vCPUs (AMD EPYC).", "s-dftd3, D3 dispersion energies at several volumes (6 atoms): 1 s on 4 vCPUs (AMD EPYC).", "Together these used 2.4 vCPU-minutes."]}}